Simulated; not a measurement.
{"formula": "SrTeO3", "space_group": "C2", "property": "spontaneous polarisation and its reversal", "method": {"name": "r²SCAN, by the Berry phase along a path from a relaxed non-polar structure, at 0 K", "program": "The DFT code, with our own scripts for that structure, the path, the branch and the barrier", "known_error": "In our tests on 22 ferroelectric phases, the polarisation at 0 K was typically 28% from the one measured at finite temperature and usually too high, by half or more in all five with barriers under 5 meV per atom. At worst it was 6.6 times the measured one in SrBi₂Ta₂O₉ and 3.5 times in Sn₂P₂S₆, or 1.9 and 2.3 times other published values, which we took up only after seeing those misses. No measurement tests the barrier or the field."}, "notes": ["The polarisation is the change from the reference, a non-polar structure halfway to the reversed crystal, on the one branch that the Berry phase follows over 8 points of a path from there to the crystal, which are interpolated and not relaxed. It is the charge that this route carries, and one that moves other atoms, or turns whole molecules, can give another size or the opposite sign.", "The reference was relaxed with its symmetry held, and is given with its own axes, origin and order of sites.", "The reference is the top of the path. Another route could be easier.", "The ideal field comes from the path's steepest slope of the energy against the polarisation, with the whole crystal turning over at once. Real crystals switch at far lower fields, by moving the walls between domains, if they don't break down first.", "References were sought only in the crystal's primitive cell. An antipolar order that needs a larger cell wasn't tried, and could lie far lower, even below the crystal.", "The values leave out spin–orbit coupling.", "The remaining notes are on the crystal's structure and ground state.", "The gap in r²SCAN is typically 20 to 30% too narrow, by our tests."], "caution": "Some of these results are doubtful; see the notes after them.", "structure": {"cell": {"a": 28.215, "b": 5.914, "c": 15.323, "beta": 122.08}, "sites": [["Sr", "2a", 0, 0, 0], ["Sr", "2b", 0, 0.4919, 0.5], ["Sr", "4c", 0.1225, 0.0124, 0.6065], ["Sr", "4c", 0.1228, 0.5389, 0.4174], ["Sr", "4c", 0.1271, 0.5298, 0.1571], ["Sr", "4c", 0.2443, 0.0556, 0.2805], ["Sr", "4c", 0.2471, 0.5631, 0.1111], ["Te", "4c", 0.0069, 0.0303, 0.3493], ["Te", "4c", 0.0212, 0.5263, 0.8523], ["Te", "4c", 0.1132, 0.0389, 0.2773], ["Te", "4c", 0.1471, 0.5556, 0.781], ["Te", "4c", 0.1495, 0.0143, 0.0018], ["Te", "4c", 0.2372, 0.0475, 0.5814], ["O", "4c", 0.0189, 0.2297, 0.8868], ["O", "4c", 0.0437, 0.1339, 0.6178], ["O", "4c", 0.0468, 0.7902, 0.4393], ["O", "4c", 0.0505, 0.6689, 0.9791], ["O", "4c", 0.0549, 0.6074, 0.2143], ["O", "4c", 0.0608, 0.2531, 0.427], ["O", "4c", 0.0859, 0.6351, 0.6547], ["O", "4c", 0.0965, 0.0949, 0.1446], ["O", "4c", 0.1621, 0.2843, 0.3377], ["O", "4c", 0.1679, 0.8157, 0.3155], ["O", "4c", 0.1705, 0.2938, 0.0679], ["O", "4c", 0.176, 0.3026, 0.7522], ["O", "4c", 0.1794, 0.8306, 0.1185], ["O", "4c", 0.1831, 0.8185, 0.5459], ["O", "4c", 0.1925, 0.2946, 0.5705], ["O", "4c", 0.1939, 0.7618, 0.7707], ["O", "4c", 0.2094, 0.953, 0.985], ["O", "4c", 0.233, 0.497, 0.2783]], "relaxed_in": "r²SCAN", "starting_structure": "a measured one from the Crystallography Open Database"}, "values": {"spontaneous_polarisation_μC_per_cm2": 3.3, "switching_barrier_upper_bound_meV_per_atom": 15.7, "polar_well_depth_upper_bound_meV_per_atom": 15.7, "ideal_switching_field_upper_bound_MV_per_cm": 63.1, "its_components_along_the_axes_μC_per_cm2": {"b": -3.3}, "quanta_between_branches_μC_per_cm2": {"b": 8.7}, "shifts_along_the_polarisation_Å": {"Sr1": 0.25, "Sr2": 0.3, "Sr3": 0.18, "Sr4": 0.02, "Sr5": 0.07, "Sr6": -0.08, "Sr7": -0.12, "Te1": 0.07, "Te2": 0.1, "Te3": 0.02, "Te4": -0.08, "Te5": 0.17, "Te6": -0.03, "O1": 0.51, "O2": -0.54, "O3": 0.09, "O4": 0.6, "O5": -0.38, "O6": 0.16, "O7": -0.55, "O8": -0.31, "O9": -0.02, "O10": -0.07, "O11": -0.12, "O12": 0.06, "O13": -0.11, "O14": -0.09, "O15": -0.08, "O16": 0.06, "O17": 0.53, "O18": 0.27}, "reference_band_gap_eV": 3.63, "reference_energy_above_the_crystal_meV_per_atom": 15.7, "reference_structure": {"space_group": "C2/m", "cell": {"a": 28.289, "b": 5.964, "c": 15.295, "beta": 122.42}, "sites": [["Sr", "2a", 0, 0, 0], ["Sr", "2d", 0, 0.5, 0.5], ["Sr", "4i", 0.122, 0, 0.6462], ["Sr", "4i", 0.1247, 0, 0.9192], ["Sr", "4i", 0.2448, 0, 0.6108], ["Sr", "4i", 0.2569, 0, 0.2248], ["Sr", "4i", 0.3733, 0, 0.8921], ["Te", "4i", 0.0239, 0, 0.3527], ["Te", "4i", 0.1523, 0, 0.2903], ["Te", "4i", 0.2609, 0, 0.9156], ["Te", "4i", 0.3503, 0, 0.5003], ["Te", "4i", 0.3836, 0, 0.2128], ["Te", "4i", 0.4907, 0, 0.1473], ["O", "4i", 0.0547, 0, 0.7155], ["O", "4i", 0.0843, 0, 0.1682], ["O", "4i", 0.2307, 0, 0.7734], ["O", "4i", 0.2864, 0, 0.508], ["O", "4i", 0.4047, 0, 0.3492], ["O", "4i", 0.4556, 0, 0.8846], ["O", "8j", 0.0452, 0.2271, 0.449], ["O", "8j", 0.0555, 0.2629, 0.9366], ["O", "8j", 0.1668, 0.2615, 0.8308], ["O", "8j", 0.1742, 0.2694, 0.5971], ["O", "8j", 0.1867, 0.2299, 0.2613], ["O", "8j", 0.1894, 0.2615, 0.061]]}}, "measured": ["Measured on SrTeO3 (phase not stated): spontaneous polarisation 3.8 μC/cm²."], "ground_state": {"method": "r²SCAN", "program": "dft", "energy_above_hull_meV_per_atom": 0, "magnetic_order": "none"}, "notes_on_the_results": {"notes": ["The shifts of the crystal's sites run from the reference to the crystal, and are measured from the mean of the O atoms. The largest shift in any direction is 0.98 Å, of O.", "The path has a gap at every point that was calculated.", "Another reference, in space group C2/m, lies 103 meV per atom above the crystal. Its unrelaxed path's barrier is 103 meV per atom. By that route the polarisation would be 20.8 μC/cm² along −b, since other atoms end in other places, and so more or less charge is carried across the crystal.", "The search went on to far references, which take a large shear, or a shift of over 1.2 Å for some atom or 0.56 Å as a root mean square, but any that DFT was given couldn't be relaxed, or changed too far as it relaxed."]}, "run_times": {"this_property": ["r²SCAN relaxation, 4 runs (60 atoms): from 28 s (24 k-points, 2 steps) to 1.9 min (16 k-points, 23 steps) on 16 vCPUs (AMD EPYC), summing to 4.0 min.", "r²SCAN single point, 3 runs (60 atoms, 40 k-points): 22 to 44 s each on 16 vCPUs (AMD EPYC), summing to 91 s.", "r²SCAN single point with band energies, 4 runs (60 atoms): from 27 s (12 k-points, bands at 12 k-points) to 69 s (24 k-points, bands at 59 k-points) on 16 vCPUs (AMD EPYC), summing to 3.0 min.", "r²SCAN single point with Berry-phase polarisation, 15 runs (60 atoms, 5×5×5 k-mesh): 69 s to 2.9 min each on 16 vCPUs (AMD EPYC), summing to 32 min.", "Together these used 11 vCPU-hours."]}}